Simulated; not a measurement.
{"formula": "Sc3TiPt4", "space_group": "I4/mmm", "property": "plasma frequency and Fermi velocity", "method": {"name": "r²SCAN", "program": "The DFT code and BoltzTraP2 26.3.1", "known_error": "In our tests on 28 metals, its plasma frequencies missed the measured ones by 13% in the median and were mostly too high, most of all in the magnets Fe and FeSn, at 1.7 and 2.6 times the measured."}, "notes": ["BoltzTraP2 interpolated the bands from 6875 irreducible k-points. The sums over the Fermi surface are at 300 K, without spin–orbit coupling. The plasma frequency is Drude's, unscreened. All electrons are taken to have one mean free path λ, which isn't calculated. Correlations that make electrons heavier are left out."], "structure": {"cell": {"a": 4.614, "c": 12.973}, "sites": [["Sc", "2a", 0, 0, 0], ["Sc", "4e", 0, 0, 0.2514], ["Ti", "2b", 0, 0, 0.5], ["Pt", "8g", 0, 0.5, 0.1186]], "relaxed_in": "r²SCAN", "starting_structure": "a calculated one from the Alexandria database"}, "values": {"plasma_frequency_eV": 5.39, "rms_fermi_velocity_1e5_m_per_s": 4.95, "resistivity_times_mean_free_path_1e-16_ohm_m2": 8.83, "lowest_plasma_frequency_eV": 4.95, "highest_plasma_frequency_eV": 5.59, "resistivity_times_mean_free_path_along_best_axis_1e-16_ohm_m2": 8.2, "resistivity_times_mean_free_path_along_worst_axis_1e-16_ohm_m2": 10.4}, "ground_state": {"method": "r²SCAN", "program": "dft", "energy_above_hull_meV_per_atom": 79, "magnetic_order": "none"}, "notes_on_the_results": {"notes": ["The plasma frequency is 5.59 eV in the ab plane and 4.95 along c, with a root mean square of 5.39. On their own k-mesh, these sums have 0.78 states per eV and atom at the Fermi level.", "The resistivity times λ is 8.20 × 10⁻¹⁶ Ω m² in the ab plane and 10.4 along c, with a harmonic mean of 8.83."]}, "run_times": {"this_property": ["r²SCAN single point with band energies, 2 runs (8 atoms, 400 k-points): 15 s (bands at 60 k-points) and 21 s (bands at 153 k-points) on 4 vCPUs (AMD EPYC).", "r²SCAN single point with band energies, 14 runs (8 atoms, 400 k-points): from 11 s (bands at 338 k-points) to 27 s (bands at 1,375 k-points) on 16 vCPUs (AMD EPYC), summing to 4.3 min.", "BoltzTraP2, band interpolation and Boltzmann transport, 5 runs (8 atoms, 7 bands): from 9 s (60 irreducible k-points) to 64 s (2,326 irreducible k-points) on 4 vCPUs (AMD EPYC), summing to 1.8 min.", "BoltzTraP2, band interpolation and Boltzmann transport (8 atoms, 7 bands, 6,875 irreducible k-points): 3.9 min on 32 vCPUs (AMD EPYC).", "Together these used 3.4 vCPU-hours."]}}